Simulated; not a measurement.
{"formula": "Yb(BH4)2", "space_group": "Fddd", "property": "refractive index and optical absorption", "method": {"name": "r²SCAN by independent particles, moved to HSE06's gap, without excitons, local fields, phonons or spin–orbit coupling", "program": "dft", "known_error": "We have no test on compounds of ytterbium, and in our tests on 54 other crystals with direct gaps over 1.2 eV, it missed the refractive index measured below the gap by 3% on average."}, "notes": ["The onsets share the error of HSE06's gap. In our tests on two compounds of divalent ytterbium, HSE06's gap without spin–orbit coupling was 0.3 and 0.85 eV narrower than the measured one.", "HSE06 puts ytterbium's filled 4f levels too high, so a gap that starts from them is too narrow, and far too narrow with the coupling.", "The remaining notes are on the crystal's structure and ground state.", "r²SCAN binds trivalent Yb too weakly, by about 0.6 eV for each Yb atom beyond its usual error, and divalent YbCl₂ by 0.4, in our tests against measurement.", "r²SCAN puts ytterbium's filled 4f states too high, so the real gap may be much wider than r²SCAN's.", "The ground state's two gaps alone don't show whether spin–orbit coupling has inverted the bands.", "With spin–orbit coupling a gap in r²SCAN is usually too narrow, unless the bands are inverted, so it needn't be nearer the real one than the gap without."], "caution": "Some of these results are doubtful; see the notes after them.", "structure": {"origin_choice": 2, "cell": {"a": 7.331, "b": 8.596, "c": 12.667}, "sites": [["Yb", "8a", 0.125, 0.125, 0.125], ["B", "16g", 0.125, 0.125, 0.3524], ["H", "32h", 0.0126, 0.3705, 0.2031], ["H", "32h", 0.1094, 0.0104, 0.4079]], "relaxed_in": "r²SCAN", "starting_structure": "a calculated one from the Open Quantum Materials Database"}, "values": {"refractive_index_at_long_wavelengths": 1.78, "electronic_permittivity": 3.17, "refractive_index_at_589_nm": 1.85, "refractive_index_at_589_nm_by_polarisation": {"along a": 1.82, "along b": 1.89, "along c": 1.85}, "birefringence_at_long_wavelengths": 0.054, "birefringence_at_589_nm": 0.073, "abbe_number": 10, "onset_of_direct_absorption_at_1_per_μm_eV": 2.82, "onset_above_band_gap_eV": 0.07, "onset_of_direct_absorption_at_10_per_μm_eV": 3.49, "direct_absorption_at_589_nm_per_μm": 0, "efficiency_of_an_ideal_solar_cell_0.5_μm_thick_by_direct_absorption_percent": 6.6}, "ground_state": {"method": "r²SCAN", "program": "dft", "energy_above_hull_meV_per_atom": 0, "magnetic_order": "none"}, "notes_on_the_results": {"notes": ["The shift to HSE06's gap, of 2.14 eV, is probably set by d or f levels. It would then be false for the other transitions, and this spectrum far from the real one.", "Every transition is moved up by 2.14 eV, which makes the least direct gap 2.75 eV, as in HSE06. That is also its band gap.", "The transition across r²SCAN's least direct gap, at Γ, is forbidden or nearly so: its Kane energy 2|p|²/m is under 0.01 eV. No transition at that point up to 3.0 eV higher has a mean Kane energy of 1 eV.", "Some polarisation reaches 1 per μm at 2.81 eV, and at 2.90 eV all of them do, a spread of 0.09 eV. By axis, it is first reached at 2.83 eV along a, 2.81 eV along b and 2.90 eV along c.", "Up to 10 eV, the mean ε₂, smoothed by 0.1 eV, has peaks of 2.5 at 3.8 eV and 0.51 at 7.3 eV.", "Sunlight (AM1.5G) offers 3.5 mA/cm² above the band gap of 2.75 eV, of which a film 500 nm thick on a mirror, with no reflection at its front, absorbs 2.9. With only the radiative loss of a perfect absorber with that gap, a film's efficiency would be 6.6%. That is as uncertain as the absorption near the edge.", "The shift exceeds the gap that it corrects, so the strength of the absorption near the edge is uncertain. r²SCAN misplaces the f levels of Yb, so the transitions from or to them are unreliable.", "Spin–orbit coupling, which is left out, narrows the least direct gap by 0.61 eV, and may move the onsets by as much. The Abbe number would be lower, with the edge so near to blue light. A solar cell's efficiency could be far from this one.", "The remaining notes are on the crystal's structure and ground state.", "The crystal's relaxation began in space group Fdd2 with 22 atoms in the primitive cell, and ended within 0.03 Å of the higher symmetry of space group Fddd."]}, "run_times": {"this_property": ["HSE06 single point with band energies (22 atoms, 75 k-points, bands at 4 k-points): 96 s on 16 vCPUs (Intel Xeon).", "r²SCAN single point with independent-particle optics (22 atoms, 189 k-points, 99 bands, k·p interpolation between the k-points): 87 s on 4 vCPUs (Intel Xeon).", "r²SCAN single point with independent-particle optics (22 atoms, 189 k-points, 1 k-point for the optics, 37 empty bands): 29 s on 4 vCPUs (Intel Xeon).", "Together these used 33 vCPU-minutes."]}}